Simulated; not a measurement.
{"material": "amorphous SiO₂/largely crystalline HfO₂ with an oxide layer of 75% Ce and 25% Ac", "family": "dipole layers between amorphous silica and largely crystalline hafnia", "design": {"dopant": "Ac", "codopant": "Ce", "share": 75}, "added_cations_1e14_per_cm2": {"Ac": 1.81, "Ce": 5.44}, "method": "Learned potentials made this structure. NEP89 quenched the two films, and PET-MAD relaxed them, and then, with every mass set to 25 u, melted the middle of the stack at 5000 K, held it at 3200 K for 4.5 ps, cooled it to 1400 K in 9 ps and then to 100 K, and relaxed it. r²SCAN at 500 eV (PAW, Γ point, dipole correction) then relaxed it for up to 12 steps, towards 0.12 eV/Å. Atoms tagged 0 stayed where the potentials put them, and those tagged 2 moved as one body. The undoped stacks' and crystalline oxides' values were calculated beforehand in the DFT code, with the same PAW files. A threshold shift is the vacuum step of a blank, which is the same stack with a layer of HfO₂, less this stack's.", "check_against_measurements": "This method missed its check: for six elements, differences between mean shifts were 0.32 V off, where 0.25 was allowed and predicting no change gives 0.44. That supports a large change's direction, and not its size. The other quantities are unchecked. No measured shift was compared for Ac. No measured shift was compared for Ce.", "limits": "There is no silicon channel, gate metal or fixed charge, and the layer was put at the interface by hand. The potentials have no explicit long-range electrostatics. PET-MAD's energies favour large dipoles more than r²SCAN's do, so it probably exaggerates differences between layers. The slab's free faces can set its gap. The melt's height is fixed by an assumed volume for each oxide, which the added thickness mostly repeats.", "note": "This is one small glass. Its step scatters from glass to glass by 0.6 to 1.2 V, depending on the layer, so only the mean of many is a prediction. A state's shares are as the DFT code divides it among the atoms, and another division would give other shares.", "zero_of_the_shifts": "The blank only adds HfO₂ to HfO₂, which should shift nothing, yet its vacuum step lies 0.26 ± 0.05 V from that of the stack with no layer, for an unknown cause. So the zero of these shifts is unsure by about that much, and those from the blank were mostly more negative than the measured ones.", "threshold_shift_of_all_cells_V": {"mean": -0.595, "standard_error": 0.069, "cells": 121, "mean_from_the_stack_with_no_layer": -0.328}, "r2SCAN": {"vacuum_step_hafnia_less_silica_eV": -1.353, "slab_gap_eV": 1.769, "highest_filled_state_shares": {"Si": 0.02, "O": 0.88, "Hf": 0.01, "Ac": 0.0, "Ce": 0.09}, "lowest_empty_state_shares": {"Si": 0.0, "O": 0.03, "Hf": 0.0, "Ac": 0.0, "Ce": 0.96}, "threshold_shift_V": -0.252, "largest_force_left_eV_per_angstrom": 0.071, "dopants": {"Ac": {"effective_coordination_number": 6.81, "oxygen_bond_angstrom": 2.611, "share_of_its_oxygens_on_Si": 0.64, "share_of_its_oxygens_on_Hf": 0.29}, "Ce": {"effective_coordination_number": 5.08, "oxygen_bond_angstrom": 2.236, "share_of_its_oxygens_on_Si": 0.3, "share_of_its_oxygens_on_Hf": 0.67}}, "Si_O_Si_bridges": 41, "oxygens_on_one_Si": 14, "O_O_bonds": 0}, "structure_from_the_learned_potentials": {"cell_angstrom": [10.5, 10.5, 30.0], "elements": "Si Si O O Si O O Si O Si Si Si O O O O Si Si O O O O Si O O O O O Si O Si O O O O O Si O Si O Si O O O O O O O O O Si O Si Si Si Si O Si O O O O O Si Si O O O O O O Si O Hf O Hf O O O O O O O O O Hf O Hf Hf O O O O O O Hf Hf O Hf Hf O O O O O O Hf Hf O Hf Hf Hf O O Hf O Hf O O Hf O Hf O O Hf Hf O Hf O O O O O O Hf O O O O Hf O Hf O O Ac O O Ce Ce O O O O O O Ce O O Ce Ac O O O Ce O Ce O", "tags": "01100001000110100010110101011010010101101011100000010111000111101101010122212111112121121221121211112112222111212221222222221211222111221122111111111111111111111111111", "positions_angstrom": [[4.136, 7.156, 6.642], [6.291, 0.184, 12.623], [7.146, 3.762, 13.805], [8.192, 3.64, 8.96], [0.783, 10.255, 6.294], [3.46, 0.611, 9.326], [5.888, 6.121, 8.861], [2.53, 7.357, 11.121], [10.328, 5.417, 8.239], [1.398, 2.364, 6.788], [1.23, 7.497, 6.213], [6.242, 9.451, 15.287], [2.351, 5.56, 15.113], [1.045, 3.868, 6.364], [3.061, 0.761, 11.863], [9.166, 0.664, 9.159], [3.33, 0.616, 7.719], [4.938, 7.411, 9.257], [5.678, 8.097, 15.942], [4.761, 0.127, 7.179], [5.534, 4.205, 11.606], [10.328, 6.986, 12.319], [5.347, 4.935, 7.839], [5.44, 10.377, 11.254], [4.253, 4.158, 8.748], [9.013, 5.141, 11.064], [7.31, 9.97, 7.395], [1.468, 6.559, 10.135], [1.659, 10.428, 11.713], [4.71, 5.647, 6.523], [8.761, 3.667, 10.434], [0.608, 2.029, 8.169], [0.932, 1.259, 5.659], [0.922, 0.52, 10.389], [3.703, 7.352, 8.201], [2.904, 4.022, 11.076], [5.804, 9.42, 7.463], [4.887, 2.244, 10.398], [9.092, 6.813, 11.286], [8.168, 1.87, 7.014], [10.496, 1.493, 9.565], [9.794, 10.191, 6.89], [0.706, 0.12, 12.977], [7.864, 10.414, 12.633], [2.508, 6.504, 12.528], [0.265, 6.257, 5.77], [1.03, 7.616, 7.842], [5.348, 8.243, 6.395], [2.071, 10.156, 7.312], [5.714, 8.797, 8.967], [7.937, 3.423, 7.387], [10.195, 2.862, 10.468], [8.584, 0.428, 7.637], [4.228, 0.826, 10.724], [4.317, 3.763, 10.422], [3.223, 6.501, 14.044], [6.418, 3.913, 7.21], [10.377, 4.962, 6.677], [2.784, 7.264, 5.785], [4.107, 7.316, 10.654], [0.197, 9.205, 15.134], [7.816, 2.824, 11.406], [9.839, 3.716, 14.221], [0.256, 6.779, 9.008], [6.589, 3.194, 12.369], [2.048, 8.878, 11.343], [2.973, 2.084, 7.089], [9.479, 7.364, 9.771], [0.846, 8.879, 5.443], [8.561, 1.9, 15.438], [8.918, 4.305, 6.432], [8.395, 3.468, 14.912], [3.336, 0.41, 24.493], [9.955, 7.408, 23.03], [5.822, 2.158, 22.729], [0.588, 7.258, 19.256], [5.819, 5.657, 22.737], [4.523, 5.618, 18.639], [7.316, 7.531, 20.319], [4.536, 5.592, 13.898], [9.29, 2.094, 18.928], [1.398, 3.744, 17.042], [0.57, 9.156, 22.737], [2.305, 7.644, 20.175], [0.568, 5.659, 22.743], [1.799, 8.429, 16.023], [9.54, 4.029, 20.835], [2.042, 2.159, 24.121], [6.387, 4.313, 17.654], [8.584, 3.907, 24.498], [8.545, 2.163, 22.534], [10.408, 9.128, 19.265], [9.72, 0.403, 20.925], [3.298, 2.165, 22.537], [7.334, 0.262, 19.846], [9.955, 3.908, 23.026], [3.304, 2.017, 20.356], [8.985, 7.006, 14.765], [5.136, 7.491, 17.75], [8.272, 5.812, 20.441], [5.82, 9.157, 22.734], [10.445, 0.691, 17.329], [9.837, 7.289, 20.915], [3.296, 9.156, 22.541], [3.333, 3.907, 24.496], [8.542, 5.657, 22.541], [2.041, 5.657, 24.126], [0.419, 0.601, 19.306], [4.626, 9.248, 18.588], [8.494, 9.131, 20.219], [2.041, 9.156, 24.125], [4.135, 0.67, 17.161], [8.584, 0.41, 24.488], [8.582, 7.408, 24.5], [7.29, 9.156, 24.122], [4.02, 2.033, 18.54], [9.958, 0.408, 23.021], [6.143, 3.906, 24.547], [3.293, 5.657, 22.54], [7.292, 2.159, 24.118], [3.333, 7.407, 24.494], [4.708, 0.408, 23.023], [6.145, 0.41, 24.547], [0.893, 3.906, 24.553], [3.492, 5.788, 20.377], [7.29, 5.656, 24.124], [0.556, 7.344, 17.226], [2.881, 5.145, 17.1], [0.895, 0.409, 24.548], [0.892, 7.41, 24.557], [6.142, 7.408, 24.55], [2.288, 0.073, 19.888], [4.572, 0.477, 20.958], [8.155, 9.015, 18.065], [4.704, 3.907, 23.022], [8.544, 9.154, 22.539], [7.034, 4.386, 19.658], [4.13, 3.882, 20.856], [0.57, 2.16, 22.734], [4.705, 7.406, 23.024], [1.87, 5.386, 19.1], [3.686, 9.195, 20.392], [3.031, 8.024, 14.505], [9.503, 5.877, 18.781], [0.91, 4.516, 12.435], [6.822, 6.34, 17.632], [3.598, 1.8, 15.635], [8.107, 0.708, 17.236], [0.11, 3.868, 18.739], [7.944, 7.684, 11.94], [2.498, 10.119, 16.731], [4.629, 4.267, 16.508], [1.389, 2.442, 19.819], [5.913, 0.165, 16.35], [6.814, 2.338, 17.981], [4.165, 3.47, 14.353], [7.871, 9.389, 15.33], [7.903, 4.31, 16.246], [9.254, 8.833, 13.442], [0.895, 1.45, 15.164], [3.243, 7.169, 17.105], [5.621, 9.833, 13.851], [2.261, 3.078, 13.766], [8.645, 7.38, 16.641], [4.643, 7.375, 20.907], [7.7, 2.242, 20.362], [5.871, 1.805, 12.911]]}, "structure_after_r2SCAN": {"cell_angstrom": [10.5, 10.5, 30.0], "elements": "Si Si O O Si O O Si O Si Si Si O O O O Si Si O O O O Si O O O O O Si O Si O O O O O Si O Si O Si O O O O O O O O O Si O Si Si Si Si O Si O O O O O Si Si O O O O O O Si O Hf O Hf O O O O O O O O O Hf O Hf Hf O O O O O O Hf Hf O Hf Hf O O O O O O Hf Hf O Hf Hf Hf O O Hf O Hf O O Hf O Hf O O Hf Hf O Hf O O O O O O Hf O O O O Hf O Hf O O Ac O O Ce Ce O O O O O O Ce O O Ce Ac O O O Ce O Ce O", "tags": "01100001000110100010110101011010010101101011100000010111000111101101010122212111112121121221121211112112222111212221222222221211222111221122111111111111111111111111111", "positions_angstrom": [[4.136, 7.156, 6.642], [6.231, 0.258, 12.568], [7.013, 3.911, 13.734], [8.192, 3.64, 8.96], [0.783, 10.255, 6.294], [3.46, 0.611, 9.326], [5.888, 6.121, 8.861], [2.519, 7.414, 11.087], [10.328, 5.417, 8.239], [1.398, 2.364, 6.788], [1.23, 7.497, 6.213], [6.077, 9.584, 15.241], [2.031, 6.069, 15.142], [1.045, 3.868, 6.364], [3.042, 0.803, 11.88], [9.166, 0.664, 9.159], [3.33, 0.616, 7.719], [4.938, 7.411, 9.257], [5.557, 8.27, 15.994], [4.761, 0.127, 7.179], [5.483, 4.29, 11.545], [10.181, 7.065, 12.267], [5.347, 4.935, 7.839], [5.415, 10.429, 11.198], [4.253, 4.158, 8.748], [8.949, 5.173, 11.022], [7.31, 9.97, 7.395], [1.443, 6.578, 10.148], [1.647, 10.453, 11.72], [4.71, 5.647, 6.523], [8.726, 3.679, 10.436], [0.608, 2.029, 8.169], [0.932, 1.259, 5.659], [0.909, 0.572, 10.413], [3.703, 7.352, 8.201], [2.861, 4.066, 11.082], [5.804, 9.42, 7.463], [4.833, 2.294, 10.414], [8.976, 6.852, 11.2], [8.168, 1.87, 7.014], [10.479, 1.52, 9.567], [9.794, 10.191, 6.89], [0.699, 0.089, 12.997], [7.803, 10.514, 12.551], [2.434, 6.615, 12.51], [0.265, 6.257, 5.77], [1.03, 7.616, 7.842], [5.348, 8.243, 6.395], [2.071, 10.156, 7.312], [5.714, 8.797, 8.967], [7.937, 3.423, 7.387], [10.157, 2.88, 10.478], [8.584, 0.428, 7.637], [4.189, 0.868, 10.72], [4.265, 3.812, 10.414], [3.121, 6.674, 14.022], [6.418, 3.913, 7.21], [10.377, 4.962, 6.677], [2.784, 7.264, 5.785], [4.095, 7.33, 10.647], [-0.057, 8.972, 15.06], [7.755, 2.86, 11.401], [9.701, 3.89, 14.18], [0.256, 6.779, 9.008], [6.513, 3.277, 12.318], [2.045, 8.934, 11.272], [2.973, 2.084, 7.089], [9.452, 7.382, 9.71], [0.846, 8.879, 5.443], [8.361, 2.006, 15.228], [8.918, 4.305, 6.432], [8.252, 3.612, 14.828], [2.953, 0.612, 24.322], [9.573, 7.609, 22.859], [5.439, 2.36, 22.559], [0.291, 7.445, 19.162], [5.437, 5.859, 22.566], [4.356, 5.734, 18.548], [6.921, 7.682, 19.985], [4.298, 5.589, 13.981], [9.016, 2.275, 18.711], [1.194, 3.936, 16.915], [0.188, 9.358, 22.567], [1.977, 7.812, 20.101], [0.186, 5.86, 22.572], [1.696, 8.392, 15.878], [9.222, 4.231, 20.658], [1.66, 2.36, 23.951], [6.127, 4.459, 17.531], [8.202, 4.108, 24.328], [8.163, 2.365, 22.363], [10.038, 9.28, 19.068], [9.375, 0.592, 20.736], [2.916, 2.367, 22.367], [6.935, 0.421, 19.831], [9.573, 4.11, 22.856], [2.967, 2.206, 20.177], [8.459, 7.105, 14.663], [5.078, 7.662, 17.833], [7.95, 5.986, 20.251], [5.438, 9.359, 22.564], [10.16, 0.799, 17.155], [9.428, 7.503, 20.762], [2.914, 9.358, 22.37], [2.951, 4.109, 24.325], [8.16, 5.858, 22.371], [1.659, 5.858, 23.956], [0.093, 0.762, 19.134], [4.377, 9.492, 18.472], [8.116, 9.301, 20.036], [1.659, 9.358, 23.954], [3.874, 0.676, 17.101], [8.202, 0.612, 24.318], [8.2, 7.609, 24.329], [6.908, 9.358, 23.952], [3.693, 2.139, 18.372], [9.576, 0.61, 22.85], [5.761, 4.108, 24.377], [2.91, 5.858, 22.369], [6.91, 2.36, 23.948], [2.95, 7.608, 24.324], [4.326, 0.61, 22.853], [5.763, 0.611, 24.377], [0.51, 4.108, 24.383], [3.211, 5.964, 20.222], [6.908, 5.858, 23.954], [0.428, 7.405, 17.169], [2.68, 5.348, 17.016], [0.513, 0.61, 24.377], [0.51, 7.611, 24.387], [5.76, 7.61, 24.38], [1.959, 0.224, 19.656], [4.195, 0.672, 20.804], [7.758, 9.261, 17.935], [4.322, 4.109, 22.852], [8.162, 9.356, 22.369], [6.734, 4.523, 19.542], [3.806, 4.052, 20.698], [0.188, 2.361, 22.564], [4.323, 7.607, 22.853], [1.63, 5.542, 18.973], [3.345, 9.389, 20.236], [3.09, 8.234, 14.403], [9.237, 6.061, 18.646], [0.802, 4.69, 12.385], [6.685, 6.439, 17.496], [3.379, 1.81, 15.515], [7.872, 0.908, 17.017], [-0.164, 4.061, 18.553], [7.785, 7.707, 11.782], [2.225, 10.17, 16.57], [4.363, 4.345, 16.417], [1.057, 2.599, 19.648], [5.672, 0.358, 16.202], [6.523, 2.486, 17.891], [4.07, 3.418, 14.285], [7.712, 9.6, 15.272], [7.735, 4.355, 16.2], [9.082, 8.865, 13.339], [0.779, 1.577, 15.083], [3.17, 7.371, 17.129], [5.539, 9.872, 13.752], [2.112, 3.331, 13.847], [8.502, 7.605, 16.524], [4.337, 7.585, 20.709], [7.406, 2.396, 20.175], [5.814, 1.878, 12.884]]}, "run_times": ["melt and quench of 2 cells with the learned potential PET-MAD, 64 runs (167 atoms): 2,176 to 5,663 s each on 4 vCPUs (AMD EPYC, Intel Xeon).", "r²SCAN relaxation, 126 runs (167 atoms): 623 to 8,731 s each on 16 vCPUs (AMD EPYC, Intel Xeon).", "HSE06 single point, 4 runs (167 atoms): 1,169 to 1,828 s each on 16 vCPUs (AMD EPYC, Intel Xeon).", "r²SCAN relaxation, with no result as it passed its time limit: 21,604 s on 16 vCPUs (Intel Xeon)."]}